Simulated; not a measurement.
{"formula": "SrYCr2O8", "space_group": "F222", "property": "orbital make-up of the electronic states", "method": {"name": "r²SCAN+U (U = 1 eV on Cr), with Löwdin's projections of the states", "program": "our DFT code", "known_error": "In our tests on eleven compounds of Cr to Ni, VASP's U, which acts on other orbitals than our DFT code's, gave the d states 1 to 9 points more of the valence edge, in one made the lowest empty state another band's, and moved the d states' centre up by up to 0.4 eV and the anion's p down by up to 0.6 in the five where those were compared, while another choice of orbitals often changes a share by 10 to 60% of itself."}, "notes": ["Our DFT code projects the states on free atoms' orbitals, made orthogonal by Löwdin's method, and our own script averages over energy, so counts and shares are approximate.", "A shell's centre is the mean energy of the middle 80% of its filled states, over all its element's atoms, and its marks are the means around their 10% and 90% points. Its count includes its share of the bonds, so a formally empty shell has one too.", "What a shell has below the lowest energy that is counted, as in the 2s bands of N, O and F, is left out, so its count can be short.", "Energies are from the valence-band top, and states are counted down to −12 eV. A shell may have gaps between its marks, so its centre is a mean and needn't be a level. Weight in a distant band can pull a mark far out, and the centre too.", "The U lowers the filled states of the shell that it acts on and raises the empty ones, so these figures depend on its size.", "The shares of the highest filled and the lowest empty state are means over any states that are degenerate with them. Those within 0.3 eV can differ, since a flatter band nearby can outweigh that state.", "The rest of the states lies in shells that aren't named, such as most elements' outer s, or in no orbital, as between the atoms. Most metals' empty p shells aren't projected on, so their neighbours' counts and shares take in part of that weight.", "The empty d shell of Sr is projected on for the shares, and not for the counts.", "The d shells of Sr and Y are wide enough to take in part of the neighbours' states, so their weight in the filled states can be too high.", "The remaining notes are on the crystal's structure and ground state.", "r²SCAN+U can choose the wrong magnetic order, or give one to a crystal that really has none.", "With a U, an order of the d orbitals can distort a crystal far more than it really does."], "caution": "The crystal's structure or ground state is in some doubt; see the notes after the results.", "values": {"filled_shells": {"Y 4d": {"electrons_per_atom": 1.1, "centre_eV": -4.84, "lower_mark_eV": -6.3, "upper_mark_eV": -3.0}, "Cr 3d": {"electrons_per_atom": 3.9, "centre_eV": -5.71, "lower_mark_eV": -6.7, "upper_mark_eV": -3.2}, "O 2p": {"electrons_per_atom": 4.8, "centre_eV": -4.31, "lower_mark_eV": -6.3, "upper_mark_eV": -2.6}}, "shares_within_0.3_eV_of_the_valence_band_top_percent": {"Cr 3d": 46, "O 2p": 45, "Y 4d": 3, "Sr 4d": 1, "the rest": 5}, "shares_within_0.3_eV_of_the_conduction_band_bottom_percent": {"Cr 3d": 55, "O 2p": 35, "Y 4d": 3, "Sr 4d": 3, "the rest": 5}, "shares_of_the_highest_filled_state_percent": {"O 2p": 49, "Cr 3d": 44, "Y 4d": 3, "Sr 4d": 1, "the rest": 4}, "shares_of_the_lowest_empty_state_percent": {"Cr 3d": 57, "O 2p": 31, "Y 4d": 3, "Sr 4d": 3, "the rest": 6}, "other_spins_edge_below_the_valence_band_top_eV": 2.14, "other_spins_edge_above_the_conduction_band_bottom_eV": 0.17, "top_and_bottom_have_opposite_spins": false}, "structure": {"cell": {"a": 6.352, "b": 10.223, "c": 10.354}, "sites": [["Sr", "4a", 0, 0, 0], ["Y", "4c", 0.25, 0.25, 0.25], ["Cr", "4b", 0, 0, 0.5], ["Cr", "4d", 0.25, 0.25, 0.75], ["O", "16k", 0.0855, 0.1632, 0.8364], ["O", "16k", 0.158, 0.0928, 0.404]], "relaxed_in": "r²SCAN+U (U = 1 eV on Cr)", "starting_structure": "a calculated one from the Alexandria database"}, "ground_state": {"method": "r²SCAN+U", "program": "our DFT code", "energy_above_hull_meV_per_atom": 54, "magnetic_order": "ferromagnetic", "kind_of_order_is_decided_in_this_method": false}, "notes_on_the_results": {"notes": ["The remaining notes are on the crystal's structure and ground state.", "The crystal's structure is within 0.1 Å of space group I-4m2.", "The crystal's relaxation began in space group I-4m2 with 12 atoms in the primitive cell, and didn't keep that symmetry.", "The magnetic order is undecided, since the lowest states are too close to rank with confidence.", "The electrons with a U may settle in several states, and this is the lowest that a search found in this cell.", "In our tests on oxides of tetravalent or pentavalent Cr, so narrow a gap in r²SCAN with a U was typically a quarter of HSE06's. So it may be several times too narrow, though the only one that we could set against measurement was too wide."]}, "run_times": {"this_property": ["Our DFT code, r²SCAN+U single point with density of states, 2 runs (12 atoms, 6×6×6 k-mesh, 12×12×12 k-mesh for the density of states, spin-polarised): 76 to 82 s each on 16 vCPUs (AMD EPYC).", "Of these, the runs added for the analysis of the shells (methods run: r²SCAN+U) used 22 vCPU-minutes.", "Of these, the runs added for the analysis of the band edges (methods run: r²SCAN+U) used 20 vCPU-minutes.", "A calculation may also rest on runs that weren't added for it."]}}